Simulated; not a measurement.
{"material": "amorphous SiO₂/largely crystalline HfO₂ with an oxide layer of 75% Tb and 25% Y", "family": "dipole layers between amorphous silica and largely crystalline hafnia", "design": {"dopant": "Tb", "codopant": "Y", "share": 25}, "added_cations_1e14_per_cm2": {"Tb": 5.44, "Y": 1.81}, "method": "Learned potentials made this structure. NEP89 quenched the two films, and PET-MAD relaxed them, and then, with every mass set to 25 u, melted the middle of the stack at 5000 K, held it at 3200 K for 4.5 ps, cooled it to 1400 K in 9 ps and then to 100 K, and relaxed it. r²SCAN in our DFT code at 500 eV (PAW, Γ point, dipole correction) then relaxed it for up to 12 steps, towards 0.12 eV/Å. Atoms tagged 0 stayed where the potentials put them, and those tagged 2 moved as one body. The undoped stacks' and crystalline oxides' values were calculated beforehand in our DFT code, with the same PAW files. A threshold shift is the vacuum step of a blank, which is the same stack with a layer of HfO₂, less this stack's. The learned potential is poor for open 4f shells, so it melted Y in place of Tb, and only the DFT relaxation tells the two apart. There Tb is trivalent, with its 4f electrons held in the core, so their levels are left out of the gap.", "check_against_measurements": "This method missed its check: for six elements, differences between mean shifts were 0.32 V off, where 0.25 was allowed and predicting no change gives 0.44. That supports a large change's direction, and not its size. The other quantities are unchecked. No measured shift was compared for Tb. Measured with Y alone, in other stacks: −0.14 V for 0.1 nm of its oxide, and −0.22 V for 0.7 nm (Zheng et al., IEEE Transactions on Electron Devices, 2022).", "limits": "There is no silicon channel, gate metal or fixed charge, and the layer was put at the interface by hand. The potentials have no explicit long-range electrostatics. PET-MAD's energies favour large dipoles more than r²SCAN's do, so it probably exaggerates differences between layers. The slab's free faces can set its gap. The melt's height is fixed by an assumed volume for each oxide, which the added thickness mostly repeats.", "note": "This is one small glass. Its step scatters from glass to glass by 0.6 to 1.2 V, depending on the layer, so only the mean of many is a prediction. A state's shares are as our DFT code divides it among the atoms, and another division would give other shares.", "caution": "Some of these results are doubtful; see the notes after them.", "zero_of_the_shifts": "The blank only adds HfO₂ to HfO₂, which should shift nothing, yet its vacuum step lies 0.26 ± 0.05 V from that of the stack with no layer, for an unknown cause. So the zero of these shifts is unsure by about that much, and those from the blank were mostly more negative than the measured ones.", "threshold_shift_of_all_cells_V": {"mean": -0.45, "standard_error": 0.07, "cells": 126, "mean_from_the_stack_with_no_layer": -0.193}, "r2SCAN": {"vacuum_step_hafnia_less_silica_eV": -2.712, "slab_gap_eV": 2.612, "highest_filled_state_shares": {"O": 0.95, "Si": 0.02, "Hf": 0.0, "Tb": 0.01, "Y": 0.03}, "lowest_empty_state_shares": {"O": 0.41, "Si": 0.0, "Hf": 0.58, "Tb": 0.01, "Y": 0.0}, "threshold_shift_V": 0.871, "largest_force_left_eV_per_angstrom": 0.316, "dopants": {"Tb": {"effective_coordination_number": 5.09, "oxygen_bond_angstrom": 2.259, "share_of_its_oxygens_on_Si": 0.36, "share_of_its_oxygens_on_Hf": 0.64}, "Y": {"effective_coordination_number": 3.92, "oxygen_bond_angstrom": 2.164, "share_of_its_oxygens_on_Si": 1.0, "share_of_its_oxygens_on_Hf": 0.0}}, "Si_O_Si_bridges": 39, "oxygens_on_one_Si": 18, "O_O_bonds": 0}, "structure_from_the_learned_potentials": {"cell_angstrom": [10.5, 10.5, 30.0], "elements": "O Si O Si O O Si Si O Si O Si O O O O Si O O O O Si Si O O O Si O O O O O Si O O O O Si O O O O Si O O Si Si Si O O O Si O O Si O O O O O O Si Si O O O O O Si Si Si Si O Hf O O Hf O O O Hf Hf O O O Hf O Hf O Hf O O Hf O O O O Hf O O O O O Hf Hf O O Hf Hf O O Hf Hf O Hf O O Hf O O O O O O O O Hf O Hf O Hf O O O O O O Hf O O O Hf Hf Hf O O Tb O Tb Tb O O O Tb O Y O Tb O O O Y O Tb", "tags": "00111000011111000101011110011001010101110110101111110011011000000000001111222222211212111121222212111111212122222222212111122221112212121111211111111111111111111111", "positions_angstrom": [[10.264, 2.8, 5.762], [2.263, 7.018, 7.306], [6.826, 6.474, 15.049], [8.923, 1.199, 11.134], [7.407, 4.19, 12.039], [3.798, 2.827, 8.551], [10.419, 5.594, 7.801], [8.931, 3.667, 6.27], [3.517, 6.931, 6.303], [5.676, 6.593, 13.929], [4.947, 1.35, 10.415], [4.077, 2.697, 10.154], [9.108, 3.397, 14.439], [5.623, 9.444, 11.073], [2.628, 7.058, 8.886], [5.298, 7.05, 8.127], [6.586, 6.3, 8.719], [5.891, 8.104, 13.232], [7.691, 7.498, 8.784], [9.432, 8.892, 10.067], [1.378, 5.684, 7.123], [0.02, 7.548, 14.966], [4.709, 8.778, 12.194], [9.052, 2.537, 10.229], [2.655, 2.769, 10.858], [4.754, 1.205, 6.609], [3.985, 2.627, 6.946], [7.556, 0.534, 10.543], [1.858, 1.488, 12.918], [5.816, 10.239, 8.58], [1.142, 0.468, 6.392], [3.809, 9.661, 13.145], [9.658, 3.0, 8.832], [3.783, 7.614, 11.451], [2.437, 2.69, 6.398], [5.328, 5.581, 12.719], [10.167, 6.987, 8.578], [0.494, 8.269, 17.961], [6.33, 5.883, 10.243], [7.952, 1.033, 15.152], [7.506, 3.908, 5.484], [1.526, 8.753, 10.916], [6.02, 0.186, 10.127], [3.308, 9.922, 7.702], [0.372, 3.482, 11.999], [5.055, 7.336, 6.54], [0.348, 9.623, 10.188], [9.041, 7.38, 9.697], [9.03, 6.465, 10.982], [8.778, 1.37, 12.737], [10.361, 0.433, 10.996], [6.093, 4.814, 11.435], [1.452, 8.335, 6.798], [1.031, 9.946, 8.798], [2.384, 7.374, 10.509], [4.984, 3.859, 10.784], [5.306, 8.948, 6.316], [1.719, 6.173, 11.307], [0.241, 7.259, 16.664], [5.923, 6.235, 5.674], [10.247, 4.506, 8.984], [1.723, 9.815, 7.377], [6.281, 4.722, 6.245], [6.855, 5.044, 7.735], [4.933, 3.802, 6.317], [8.547, 2.899, 7.653], [9.44, 5.187, 6.58], [0.447, 2.175, 8.247], [0.943, 2.064, 6.677], [4.836, 10.209, 7.274], [1.859, 2.965, 12.293], [9.102, 1.79, 14.276], [7.729, 3.65, 17.112], [0.74, 1.16, 16.807], [0.611, 6.326, 24.453], [0.605, 8.768, 24.514], [9.36, 2.38, 24.091], [2.356, 6.375, 22.494], [4.106, 6.325, 24.451], [2.357, 1.127, 22.51], [2.356, 7.621, 24.083], [0.432, 3.75, 18.965], [6.753, 2.355, 19.388], [9.357, 9.1, 22.701], [7.543, 7.674, 20.3], [5.859, 2.38, 24.092], [4.018, 10.293, 20.855], [2.314, 1.231, 20.328], [9.713, 8.124, 19.021], [4.12, 3.728, 19.042], [5.854, 6.379, 22.493], [9.3, 3.099, 19.884], [0.61, 4.962, 22.976], [2.357, 3.845, 22.694], [7.608, 8.768, 24.516], [0.608, 3.524, 24.51], [5.55, 7.808, 18.854], [9.357, 7.623, 24.084], [7.494, 10.377, 20.799], [0.573, 5.479, 20.633], [9.317, 5.357, 18.626], [7.139, 8.437, 16.898], [0.751, 0.038, 20.905], [9.232, 6.553, 20.306], [4.107, 10.214, 22.992], [1.836, 7.9, 18.952], [9.36, 6.375, 22.497], [7.658, 4.067, 19.046], [7.609, 10.216, 22.994], [5.859, 3.85, 22.697], [7.609, 1.082, 24.469], [2.358, 2.377, 24.092], [0.607, 10.214, 22.993], [9.361, 3.846, 22.692], [7.611, 4.962, 22.973], [0.611, 1.08, 24.469], [4.106, 8.766, 24.512], [5.75, 0.976, 20.428], [4.109, 1.08, 24.467], [5.69, 0.2, 15.862], [4.158, 5.078, 20.826], [2.852, 5.276, 18.536], [4.249, 2.304, 20.459], [5.859, 9.104, 22.704], [7.611, 3.524, 24.507], [5.858, 1.131, 22.51], [5.857, 7.622, 24.083], [2.903, 0.285, 18.642], [7.382, 9.093, 18.75], [0.631, 1.643, 18.851], [4.107, 4.961, 22.975], [2.356, 9.1, 22.701], [7.598, 5.237, 20.802], [9.358, 1.126, 22.511], [2.163, 3.251, 19.849], [7.606, 6.327, 24.447], [3.938, 8.857, 17.125], [3.805, 8.986, 19.155], [3.916, 7.569, 20.622], [5.797, 5.107, 18.791], [4.107, 3.523, 24.508], [4.064, 0.438, 16.875], [2.471, 6.226, 20.247], [5.767, 6.5, 20.39], [2.572, 4.048, 13.284], [2.43, 0.807, 15.844], [9.395, 0.915, 20.147], [1.421, 7.94, 14.264], [6.954, 1.577, 17.064], [1.877, 10.214, 13.827], [4.584, 2.367, 17.564], [0.556, 9.757, 17.363], [9.366, 8.645, 14.74], [7.361, 9.342, 14.889], [8.376, 0.261, 18.21], [9.414, 4.884, 12.369], [0.325, 3.367, 16.999], [9.34, 4.759, 16.051], [4.297, 6.661, 14.812], [10.438, 1.115, 14.981], [10.11, 6.047, 14.421], [2.654, 6.098, 13.248], [5.644, 10.342, 18.711], [5.345, 7.097, 16.756]]}, "structure_after_r2SCAN": {"cell_angstrom": [10.5, 10.5, 30.0], "elements": "O Si O Si O O Si Si O Si O Si O O O O Si O O O O Si Si O O O Si O O O O O Si O O O O Si O O O O Si O O Si Si Si O O O Si O O Si O O O O O O Si Si O O O O O Si Si Si Si O Hf O O Hf O O O Hf Hf O O O Hf O Hf O Hf O O Hf O O O O Hf O O O O O Hf Hf O O Hf Hf O O Hf Hf O Hf O O Hf O O O O O O O O Hf O Hf O Hf O O O O O O Hf O O O Hf Hf Hf O O Tb O Tb Tb O O O Tb O Y O Tb O O O Y O Tb", "tags": "00111000011111000101011110011001010101110110101111110011011000000000001111222222211212111121222212111111212122222222212111122221112212121111211111111111111111111111", "positions_angstrom": [[10.264, 2.8, 5.762], [2.263, 7.018, 7.306], [6.721, 6.072, 14.959], [8.894, 1.109, 11.046], [7.384, 4.026, 11.849], [3.798, 2.827, 8.551], [10.419, 5.594, 7.801], [8.931, 3.667, 6.27], [3.517, 6.931, 6.303], [5.625, 6.37, 13.819], [4.968, 1.334, 10.433], [4.06, 2.649, 10.132], [8.819, 3.271, 14.207], [5.658, 9.492, 11.188], [2.628, 7.058, 8.886], [5.298, 7.05, 8.127], [6.586, 6.3, 8.719], [5.852, 7.907, 13.164], [7.691, 7.498, 8.784], [9.454, 8.845, 10.108], [1.378, 5.684, 7.123], [-0.23, 7.357, 14.72], [4.68, 8.648, 12.136], [9.113, 2.502, 10.245], [2.657, 2.7, 10.871], [4.754, 1.205, 6.609], [3.985, 2.627, 6.946], [7.596, 0.466, 10.336], [2.145, 1.382, 12.978], [5.816, 10.239, 8.58], [1.142, 0.468, 6.392], [3.635, 9.329, 13.1], [9.658, 3.0, 8.832], [3.872, 7.54, 11.245], [2.437, 2.69, 6.398], [5.301, 5.407, 12.606], [10.167, 6.987, 8.578], [0.071, 8.031, 17.687], [6.341, 5.898, 10.239], [7.726, 0.905, 15.008], [7.506, 3.908, 5.484], [1.552, 8.746, 10.948], [6.018, 0.16, 10.122], [3.308, 9.922, 7.702], [0.416, 3.254, 12.147], [5.055, 7.336, 6.54], [0.361, 9.579, 10.176], [9.035, 7.349, 9.691], [9.01, 6.399, 10.942], [8.522, 1.196, 12.595], [10.38, 0.367, 11.052], [6.084, 4.727, 11.316], [1.452, 8.335, 6.798], [1.031, 9.946, 8.798], [2.411, 7.334, 10.481], [4.95, 3.866, 10.624], [5.306, 8.948, 6.316], [1.705, 6.156, 11.272], [-0.17, 7.008, 16.413], [5.923, 6.235, 5.674], [10.247, 4.506, 8.984], [1.723, 9.815, 7.377], [6.281, 4.722, 6.245], [6.855, 5.044, 7.735], [4.933, 3.802, 6.317], [8.547, 2.899, 7.653], [9.44, 5.187, 6.58], [0.447, 2.175, 8.247], [0.943, 2.064, 6.677], [4.836, 10.209, 7.274], [1.951, 2.842, 12.356], [8.838, 1.676, 14.102], [7.294, 3.458, 16.803], [0.423, 0.887, 16.488], [0.23, 6.007, 24.102], [0.225, 8.449, 24.164], [8.98, 2.061, 23.741], [1.976, 6.056, 22.143], [3.726, 6.006, 24.1], [1.977, 0.809, 22.159], [1.976, 7.302, 23.732], [-0.026, 3.462, 18.615], [6.071, 2.309, 19.08], [8.977, 8.781, 22.35], [7.175, 7.404, 20.015], [5.479, 2.061, 23.741], [3.66, 9.986, 20.51], [1.924, 1.009, 19.947], [9.293, 7.906, 18.747], [3.858, 3.423, 18.67], [5.474, 6.06, 22.143], [8.818, 2.764, 19.518], [0.229, 4.644, 22.625], [1.977, 3.527, 22.344], [7.228, 8.449, 24.165], [0.228, 3.206, 24.16], [5.177, 7.713, 18.672], [8.977, 7.305, 23.734], [7.07, 10.114, 20.455], [0.195, 5.168, 20.257], [8.91, 5.12, 18.303], [6.806, 8.171, 16.648], [0.411, -0.274, 20.563], [8.858, 6.293, 19.987], [3.727, 9.895, 22.641], [1.402, 7.61, 18.643], [8.98, 6.057, 22.146], [7.264, 3.844, 18.721], [7.229, 9.897, 22.644], [5.479, 3.531, 22.346], [7.229, 0.764, 24.118], [1.978, 2.059, 23.742], [0.227, 9.896, 22.642], [8.981, 3.527, 22.342], [7.231, 4.643, 22.623], [0.231, 0.762, 24.118], [3.726, 8.447, 24.162], [5.315, 0.718, 20.067], [3.729, 0.761, 24.117], [5.376, -0.04, 15.512], [3.843, 4.748, 20.495], [2.794, 5.13, 18.103], [3.769, 1.998, 20.145], [5.479, 8.785, 22.354], [7.231, 3.206, 24.156], [5.478, 0.813, 22.159], [5.477, 7.303, 23.732], [2.506, 0.017, 18.307], [6.991, 8.872, 18.482], [0.273, 1.401, 18.567], [3.727, 4.643, 22.625], [1.976, 8.782, 22.351], [7.228, 4.972, 20.486], [8.978, 0.808, 22.16], [1.83, 3.104, 19.348], [7.226, 6.008, 24.096], [3.585, 8.538, 16.861], [3.308, 8.683, 18.841], [3.48, 7.231, 20.286], [5.497, 5.008, 18.421], [3.727, 3.204, 24.158], [3.734, 0.074, 16.513], [2.137, 5.826, 19.84], [5.386, 6.278, 20.083], [2.639, 3.974, 13.301], [2.051, 0.369, 15.552], [9.044, 0.588, 19.802], [1.234, 7.723, 14.167], [6.505, 1.391, 16.777], [1.598, 9.995, 13.356], [4.145, 2.073, 17.188], [0.101, 9.528, 17.125], [9.186, 8.517, 14.485], [7.163, 9.224, 14.694], [7.946, 0.064, 17.917], [9.399, 4.678, 12.157], [-0.104, 3.137, 16.696], [8.853, 4.714, 15.756], [4.22, 6.489, 14.647], [10.204, 0.965, 14.658], [9.825, 5.898, 14.125], [2.515, 6.007, 13.24], [5.277, 10.2, 18.31], [5.065, 6.735, 16.634]]}, "notes_on_the_results": {"known_limit": "Where our DFT code holds a lanthanide's 4f shell in the core, it uses pslibrary's PAW files with an added f projector. That projector was set by agreement with VASP, so a repeat in VASP isn't wholly independent. "}, "run_times": ["melt and quench of 2 cells with the learned potential PET-MAD, 64 runs (164 atoms): 2,499 to 4,549 s each on 4 vCPUs (AMD EPYC, Intel Xeon).", "r²SCAN relaxation in our DFT code, 127 runs (164 atoms): 147 to 1,082 s each on 16 vCPUs (AMD EPYC, Intel Xeon).", "HSE06 single point in our DFT code, 4 runs (164 atoms): 562 to 1,181 s each on 16 vCPUs (AMD EPYC, Intel Xeon)."]}